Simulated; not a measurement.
{"formula": "SnS2", "space_group": "P-3m1", "property": "the elastic constants, and the bulk, shear and Young's moduli", "method": {"name": "small strains, starting from the crystal as relaxed in RPBE", "program": "our DFT code", "run_in": "RPBE", "as_run": ["Our DFT code strained the relaxed crystal, in RPBE."], "by_quantity": ["elastic constant C₁₁, elastic constant C₁₂, elastic constant C₁₃, elastic constant C₃₃, elastic constant C₄₄, elastic constant C₆₆: RPBE; from a calculation that gave no moduli"], "in_general": "The cell is strained slightly along each independent direction, its atoms are relaxed, and the elastic constants are read from the stresses, in the ground state's own method and magnetic order. The moduli are Hill's means for a dense polycrystal at 0 K. They say how a perfect crystal gives at first, and nothing of when it yields or breaks. Our DFT code, VASP or ABINIT gives the forces and stresses, and our own scripts fit the constants to them. Outside our DFT code they also relax the atoms, and they correct VASP's stress for its cutoff."}, "notes": ["Our DFT code strained the relaxed crystal, in RPBE."], "caution": "Some of these results are doubtful; see the notes after them.", "structure": {"cell": {"a": 3.739, "c": 7.831}, "sites": [["Sn", "1a", 0, 0, 0], ["S", "2d", "1/3", "2/3", 0.189]], "relaxed_in": "RPBE", "starting_structure": "a measured one from the Crystallography Open Database"}, "values": {"bulk_modulus_in_GPa": null, "shear_modulus_in_GPa": null, "Young's_modulus_in_GPa": null}, "notes_on_the_results": {"notes": ["Elastic constants in GPa (atoms relaxed under strains of about 1%, x along a and y in the plane of a and b): C₁₁ = 84.0, C₁₂ = 20.6, C₁₃ = 0.3, C₃₃ = 1.4, C₄₄ = 0.2, C₁₄ = 0.1.", "Hill's mean would give a bulk modulus of 12.5 GPa and a shear modulus of 8.4 GPa. Those may be far off, and don't count as results, since the strain ε₄ costs too little to tell whether the crystal is mechanically stable."], "on_the_method": {"caveats": ["Its layers, chains or molecules are all but unbound in this functional, so its volume probably depends on where the relaxation stopped."]}}, "run_times": {"this_calculation": ["Our DFT code, RPBE relaxation in a fixed cell for the elastic constants, 5 runs (3 atoms, 243 k-points): from 1 s (1 step) to 7 s (4 steps) on 4 vCPUs (AMD EPYC), summing to 26 s."]}}